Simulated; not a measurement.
{"formula": "Ba4H4ICl3", "space_group": "P4mm", "property": "Bader charges", "method": {"name": "r²SCAN+rVV10, with Bader's analysis of the density", "program": "our DFT code", "known_error": "In our tests on over 100 crystals, our DFT code's and VASP's mean charges of an element differed by 0.01 e in the median, and by about 0.3 e at most, in perchlorates, where our DFT code's match a calculation with all the electrons."}, "notes": ["Sites are numbered by element in the order of the structure's list, and are given only where an element's atoms differ by 0.05 e or more.", "A Bader charge is not an oxidation state: in a salt it's usually smaller, and in an alloy it also counts how the atoms share the space.", "Our own script averages the atoms' charges, and gives any maximum of the density on a bond between two like atoms of a non-metal or metalloid to those atoms.", "The values leave out spin–orbit coupling.", "The remaining notes are on the crystal's structure and ground state.", "The gap in r²SCAN+rVV10 is typically 20 to 30% too narrow, by our tests."], "structure": {"cell": {"a": 4.435, "c": 15.034}, "sites": [["Ba", "1a", 0, 0, 0], ["Ba", "1a", 0, 0, 0.4687], ["Ba", "1b", 0.5, 0.5, 0.1928], ["Ba", "1b", 0.5, 0.5, 0.663], ["H", "2c", 0.5, 0, 0.0994], ["H", "2c", 0.5, 0, 0.5696], ["I", "1a", 0, 0, 0.764], ["Cl", "1a", 0, 0, 0.261], ["Cl", "1b", 0.5, 0.5, 0.4091], ["Cl", "1b", 0.5, 0.5, 0.9372]], "relaxed_in": "r²SCAN+rVV10", "starting_structure": "a calculated one, made by putting other elements into a structure from the Materials Project or the Crystallography Open Database and relaxing it with the learned potential PET-OMat"}, "values": {"mean_charges_e": {"Ba": 1.5, "H": -0.7, "I": -0.73, "Cl": -0.83}, "charges_of_unlike_sites_e": {"Ba1": 1.52, "Ba2": 1.52, "Ba3": 1.52, "Ba4": 1.45}, "mean_basin_volumes_Å3": {"Ba": 26.4, "H": 11.9, "I": 46.1, "Cl": 32.1}}, "ground_state": {"method": "r²SCAN+rVV10", "program": "our DFT code", "energy_above_hull_meV_per_atom": 19, "magnetic_order": "none"}, "run_times": {"this_property": ["Our DFT code, r²SCAN+rVV10 single point with Bader charges (12 atoms, 144 k-points): 39 s on 4 vCPUs (Intel Xeon)."]}}